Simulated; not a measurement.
{"series": "Guests on In's site in In2O3 (Ia-3)", "what_changes": "the guest", "about": "These values are gathered from the members' own records, and the series may have further members that aren't given here. A pair of members is compared in the methods that have both. The methods disagree on it if two put it in opposite orders, each by more than any stated margin, and it's otherwise too close to tell if one is within that margin. Signs are counted likewise. A percentage is null where the mean size is within the margin. Agreement between methods doesn't show that they're right.", "quantities": [{"quantity": "the donor level, at which it stops being positive, in eV below the conduction-band bottom", "methods_and_checks": ["Each member is one guest atom in a supercell at one k-point, corrected for the cell's size, and usually by a larger cell in r²SCAN, which in narrow gaps has four. With VASP its structures were searched for in PBEsol and relaxed in r²SCAN, with rVV10 where that is named. The hybrids HSE06 and DD-RSH-CAM, in our DFT code, start mainly from those and from each other's, and r²SCAN's levels are set against HSE06's band edges, so the three aren't independent. Spin–orbit coupling is left out. Where an element has several sites, members may be on different ones. A value that isn't settled is left out, and the members' own records have further doubts. On 104 measured levels r²SCAN was 14% of the gap off on average, which passed our mark. It missed on 3d metals on a site and in Ge. On 105 measured levels HSE06 was 13% of the gap off on average, which passed our mark. It missed on 3d metals on a site, on interstitials and in Ge. On 98 measured levels DD-RSH-CAM was 16% of the gap off on average, which passed our mark. It missed on 3d metals on a site, on interstitials, in Ge, on single acceptors, on interstitial hydrogen and on 3d metals. The tests of the method as it's run here weren't blind: the calculation, and our rules for which values count, were refined after results on those cases had been seen, though nothing was fitted to them. In earlier blind tests against measurement, all three passed our mark on hydrogen and missed it on single donors, and r²SCAN passed it on 3d metals and missed it on single acceptors. A level in the gap is never negative, so the tally of signs says nothing here."], "members": [{"member": "Li", "note": "None is counted, though there may be one, in r²SCAN. It isn't settled in HSE06 and DD-RSH-CAM."}, {"member": "Be", "note": "It is (+1/−1) in each method.", "r²SCAN": 1.22, "HSE06": 1.1, "DD-RSH-CAM": 1.3}, {"member": "B", "note": "It is (+2/0) in HSE06 and DD-RSH-CAM. It rests on a trapped carrier's orbital in r²SCAN.", "r²SCAN": 1.52, "HSE06": 1.45, "DD-RSH-CAM": 1.63}, {"member": "C", "note": "A hydrogen-like model gives it in each method.", "r²SCAN": 0.03, "HSE06": 0.03, "DD-RSH-CAM": 0.03}, {"member": "Na", "note": "None is counted, though there may be one, in r²SCAN.", "HSE06": 1.36, "DD-RSH-CAM": 1.43}, {"member": "Mg", "note": "It is (+1/−1) in each method. It was also given starting structures that our other runs suggested, which other members may have lacked.", "r²SCAN": 1.47, "HSE06": 1.39, "DD-RSH-CAM": 1.6}, {"member": "Al", "note": "It is (+2/0) in HSE06 and DD-RSH-CAM. It rests on a trapped carrier's orbital in r²SCAN.", "r²SCAN": 2.06, "HSE06": 2.1, "DD-RSH-CAM": 2.24}, {"member": "Si", "note": "A hydrogen-like model gives it in each method.", "r²SCAN": 0.03, "HSE06": 0.03, "DD-RSH-CAM": 0.03}, {"member": "P", "note": "A hydrogen-like model gives it in each method.", "r²SCAN": 0.03, "HSE06": 0.03, "DD-RSH-CAM": 0.03}, {"member": "K", "note": "It is (+1/−2) in HSE06. It is (+1/−1) in DD-RSH-CAM. It isn't settled in r²SCAN.", "HSE06": 1.4, "DD-RSH-CAM": 1.67}, {"member": "Ca", "note": "It is (+1/−1) in each method.", "r²SCAN": 1.7, "HSE06": 1.61, "DD-RSH-CAM": 1.85}, {"member": "Sc", "note": "It is (+2/0) in each method.", "r²SCAN": 2.04, "HSE06": 1.91, "DD-RSH-CAM": 2.12}, {"member": "V", "note": "It isn't settled in r²SCAN.", "HSE06": 0.34, "DD-RSH-CAM": 1.25}, {"member": "Mn", "r²SCAN": 0.46, "HSE06": 1.09, "DD-RSH-CAM": 2.23}, {"member": "Co", "note": "It isn't settled in DD-RSH-CAM.", "r²SCAN": 1.1, "HSE06": 1.73}, {"member": "Ni", "r²SCAN": 0.91, "HSE06": 1.55, "DD-RSH-CAM": 3.1}, {"member": "Zn", "note": "It is (+1/−1) in HSE06 and DD-RSH-CAM. It has no larger supercell.", "r²SCAN": 1.73, "HSE06": 1.45, "DD-RSH-CAM": 1.67}, {"member": "Ga", "note": "None is counted, though there may be one, in r²SCAN and HSE06. It isn't settled in DD-RSH-CAM."}, {"member": "Ge", "note": "A hydrogen-like model gives it in each method.", "r²SCAN": 0.03, "HSE06": 0.03, "DD-RSH-CAM": 0.03}, {"member": "As", "note": "None is counted, though there may be one, in r²SCAN. It isn't settled in HSE06 and DD-RSH-CAM."}, {"member": "Sr", "note": "It is (+1/−1) in HSE06 and DD-RSH-CAM. It isn't settled in r²SCAN.", "HSE06": 1.7, "DD-RSH-CAM": 1.91}, {"member": "Y", "note": "None is counted, though there may be one, in each method."}, {"member": "Zr", "note": "A hydrogen-like model gives it in each method.", "r²SCAN": 0.03, "HSE06": 0.03, "DD-RSH-CAM": 0.03}, {"member": "Nb", "note": "A hydrogen-like model gives it in each method.", "r²SCAN": 0.03, "HSE06": 0.03, "DD-RSH-CAM": 0.03}, {"member": "Ru", "note": "It isn't settled in r²SCAN.", "HSE06": 0.21, "DD-RSH-CAM": 0.59}, {"member": "Rh", "r²SCAN": 0.94, "HSE06": 1.22, "DD-RSH-CAM": 1.69}, {"member": "Pd", "note": "It rests on a trapped carrier's orbital in r²SCAN.", "r²SCAN": 0.58, "HSE06": 0.34, "DD-RSH-CAM": 0.95}, {"member": "Ag", "r²SCAN": 1.43, "HSE06": 1.87, "DD-RSH-CAM": 2.07}, {"member": "Sn", "note": "A hydrogen-like model gives it in each method.", "r²SCAN": 0.03, "HSE06": 0.03, "DD-RSH-CAM": 0.03}, {"member": "Sb", "note": "A hydrogen-like model gives it in each method.", "r²SCAN": 0.03, "HSE06": 0.03, "DD-RSH-CAM": 0.03}, {"member": "Ba", "note": "It is (+3/0) in HSE06. None is counted, though there may be one, in r²SCAN.", "HSE06": 2.05, "DD-RSH-CAM": 2.05}, {"member": "La", "note": "It rests on a trapped carrier's orbital in r²SCAN. It isn't settled in HSE06.", "r²SCAN": 2.1, "DD-RSH-CAM": 2.47}, {"member": "Ce", "note": "It rests on a trapped carrier's orbital in r²SCAN. It isn't settled in HSE06 and DD-RSH-CAM.", "r²SCAN": 0.55}, {"member": "Gd", "note": "None is counted, though there may be one, in each method. Its 4f electrons are held in the core."}, {"member": "Er", "note": "None is counted, though there may be one, in each method. Its 4f electrons are held in the core."}, {"member": "Hf", "note": "A hydrogen-like model gives it in each method.", "r²SCAN": 0.03, "HSE06": 0.03, "DD-RSH-CAM": 0.03}, {"member": "Ta", "note": "A hydrogen-like model gives it in each method.", "r²SCAN": 0.03, "HSE06": 0.03, "DD-RSH-CAM": 0.03}, {"member": "W", "note": "None is counted, though there may be one, in r²SCAN. It isn't settled in HSE06 and DD-RSH-CAM."}, {"member": "Re", "note": "None is counted, though there may be one, in r²SCAN. It isn't settled in HSE06 and DD-RSH-CAM."}, {"member": "Ir", "r²SCAN": 0.39, "HSE06": 0.47, "DD-RSH-CAM": 0.85}, {"member": "Pb", "note": "A hydrogen-like model gives it in HSE06 and DD-RSH-CAM. It isn't settled in r²SCAN.", "HSE06": 0.03, "DD-RSH-CAM": 0.03}, {"member": "Bi", "note": "It is (+2/0) in DD-RSH-CAM.", "r²SCAN": 0.75, "HSE06": 0.86, "DD-RSH-CAM": 1.11}], "agreement": {"margin": 0.05, "all methods": {"on_each_member's_sign": {"agree": 22, "disagree": 0, "too_close_to_tell": 11}, "on_each_pair's_order": {"agree": 397, "disagree": 41, "too_close_to_tell": 75}}, "DD-RSH-CAM against HSE06": {"on_each_member's_sign": {"agree": 20, "disagree": 0, "too_close_to_tell": 11}, "on_each_pair's_order": {"agree": 370, "disagree": 24, "too_close_to_tell": 71}, "mean_difference": 0.253, "mean_absolute_difference_as_percent_of_the_mean_size": 30.4, "mean_absolute_difference_in_changes_between_members_as_percent_of_their_mean_size": 39.4}, "r²SCAN against HSE06": {"on_each_member's_sign": {"agree": 15, "disagree": 0, "too_close_to_tell": 10}, "on_each_pair's_order": {"agree": 231, "disagree": 16, "too_close_to_tell": 53}, "mean_difference": -0.0736, "mean_absolute_difference_as_percent_of_the_mean_size": 18.9, "mean_absolute_difference_in_changes_between_members_as_percent_of_their_mean_size": 29.9}}}, {"quantity": "the acceptor level, at which it turns negative, in eV above the valence-band top", "methods_and_checks": ["Each member is one guest atom in a supercell at one k-point, corrected for the cell's size, and usually by a larger cell in r²SCAN, which in narrow gaps has four. With VASP its structures were searched for in PBEsol and relaxed in r²SCAN, with rVV10 where that is named. The hybrids HSE06 and DD-RSH-CAM, in our DFT code, start mainly from those and from each other's, and r²SCAN's levels are set against HSE06's band edges, so the three aren't independent. Spin–orbit coupling is left out. Where an element has several sites, members may be on different ones. A value that isn't settled is left out, and the members' own records have further doubts. On 104 measured levels r²SCAN was 14% of the gap off on average, which passed our mark. It missed on 3d metals on a site and in Ge. On 105 measured levels HSE06 was 13% of the gap off on average, which passed our mark. It missed on 3d metals on a site, on interstitials and in Ge. On 98 measured levels DD-RSH-CAM was 16% of the gap off on average, which passed our mark. It missed on 3d metals on a site, on interstitials, in Ge, on single acceptors, on interstitial hydrogen and on 3d metals. The tests of the method as it's run here weren't blind: the calculation, and our rules for which values count, were refined after results on those cases had been seen, though nothing was fitted to them. In earlier blind tests against measurement, all three passed our mark on hydrogen and missed it on single donors, and r²SCAN passed it on 3d metals and missed it on single acceptors. A level in the gap is never negative, so the tally of signs says nothing here."], "members": [{"member": "Li", "note": "It is (0/−2) in HSE06. It rests on a trapped carrier's orbital in r²SCAN.", "r²SCAN": 1.64, "HSE06": 1.71, "DD-RSH-CAM": 2.47}, {"member": "Be", "note": "It is (+1/−1) in each method.", "r²SCAN": 1.39, "HSE06": 1.51, "DD-RSH-CAM": 2.37}, {"member": "B", "note": "None is counted, though there may be one, in r²SCAN and DD-RSH-CAM. It isn't settled in HSE06."}, {"member": "C", "note": "None was found in each method."}, {"member": "Na", "note": "It is (0/−2) in HSE06 and DD-RSH-CAM. It rests on a trapped carrier's orbital in r²SCAN.", "r²SCAN": 1.51, "HSE06": 1.56, "DD-RSH-CAM": 2.39}, {"member": "Mg", "note": "It is (+1/−1) in each method. It was also given starting structures that our other runs suggested, which other members may have lacked.", "r²SCAN": 1.14, "HSE06": 1.22, "DD-RSH-CAM": 2.08}, {"member": "Al", "note": "None is counted, though there may be one, in each method."}, {"member": "Si", "note": "None is counted, though there may be one, in each method."}, {"member": "P", "note": "None is counted, though there may be one, in each method."}, {"member": "K", "note": "It is (+1/−2) in HSE06. It is (+1/−1) in DD-RSH-CAM. It isn't settled in r²SCAN.", "HSE06": 1.2, "DD-RSH-CAM": 2.01}, {"member": "Ca", "note": "It is (+1/−1) in each method.", "r²SCAN": 0.91, "HSE06": 0.99, "DD-RSH-CAM": 1.82}, {"member": "Sc", "note": "None is counted, though there may be one, in each method."}, {"member": "V", "note": "None is counted, though there may be one, in each method."}, {"member": "Mn", "note": "None is counted, though there may be one, in each method."}, {"member": "Co", "note": "None is counted, though there may be one, in r²SCAN. It isn't settled in DD-RSH-CAM.", "HSE06": 1.89}, {"member": "Ni", "r²SCAN": 2.06, "HSE06": 1.44, "DD-RSH-CAM": 1.85}, {"member": "Zn", "note": "It is (+1/−1) in HSE06 and DD-RSH-CAM. It has no larger supercell.", "r²SCAN": 1.28, "HSE06": 1.16, "DD-RSH-CAM": 2.01}, {"member": "Ga", "note": "None is counted, though there may be one, in r²SCAN and HSE06. It isn't settled in DD-RSH-CAM."}, {"member": "Ge", "note": "None is counted, though there may be one, in each method."}, {"member": "As", "note": "None is counted, though there may be one, in r²SCAN. It isn't settled in HSE06 and DD-RSH-CAM."}, {"member": "Sr", "note": "It is (+1/−1) in HSE06 and DD-RSH-CAM. It rests on a trapped carrier's orbital in r²SCAN.", "r²SCAN": 0.92, "HSE06": 0.9, "DD-RSH-CAM": 1.77}, {"member": "Y", "note": "None is counted, though there may be one, in each method."}, {"member": "Zr", "note": "None is counted, though there may be one, in each method."}, {"member": "Nb", "note": "None is counted, though there may be one, in each method."}, {"member": "Mo", "note": "None is counted, though there may be one, in each method."}, {"member": "Ru", "note": "None is counted, though there may be one, in each method."}, {"member": "Rh", "note": "None is counted, though there may be one, in r²SCAN. It isn't settled in HSE06 and DD-RSH-CAM."}, {"member": "Pd", "note": "None is counted, though there may be one, in each method."}, {"member": "Ag", "r²SCAN": 2.22, "HSE06": 1.92, "DD-RSH-CAM": 2.3}, {"member": "Sn", "note": "None is counted, though there may be one, in each method."}, {"member": "Sb", "note": "None is counted, though there may be one, in each method."}, {"member": "Ba", "note": "It rests on a trapped carrier's orbital in r²SCAN.", "r²SCAN": 1.03, "HSE06": 0.75, "DD-RSH-CAM": 1.75}, {"member": "La", "note": "None is counted, though there may be one, in r²SCAN and DD-RSH-CAM. It isn't settled in HSE06."}, {"member": "Ce", "note": "None is counted, though there may be one, in each method."}, {"member": "Gd", "note": "None is counted, though there may be one, in each method. Its 4f electrons are held in the core."}, {"member": "Er", "note": "None is counted, though there may be one, in each method. Its 4f electrons are held in the core."}, {"member": "Hf", "note": "None is counted, though there may be one, in each method."}, {"member": "Ta", "note": "None is counted, though there may be one, in each method."}, {"member": "W", "note": "None is counted, though there may be one, in r²SCAN. It isn't settled in HSE06 and DD-RSH-CAM."}, {"member": "Re", "note": "None is counted, though there may be one, in r²SCAN. It isn't settled in HSE06 and DD-RSH-CAM."}, {"member": "Ir", "note": "None was found in HSE06. None is counted, though there may be one, in r²SCAN. It isn't settled in DD-RSH-CAM."}, {"member": "Pb", "note": "None is counted, though there may be one, in each method."}, {"member": "Bi", "note": "None is counted, though there may be one, in each method."}], "agreement": {"margin": 0.05, "all methods": {"on_each_member's_sign": {"agree": 11, "disagree": 0}, "on_each_pair's_order": {"agree": 38, "disagree": 12, "too_close_to_tell": 5}}, "DD-RSH-CAM against HSE06": {"on_each_member's_sign": {"agree": 11, "disagree": 0}, "on_each_pair's_order": {"agree": 43, "disagree": 6, "too_close_to_tell": 6}, "mean_difference": 0.769, "mean_absolute_difference_as_percent_of_the_mean_size": 58.9, "mean_absolute_difference_in_changes_between_members_as_percent_of_their_mean_size": 45.7}, "r²SCAN against HSE06": {"on_each_member's_sign": {"agree": 10, "disagree": 0}, "on_each_pair's_order": {"agree": 37, "disagree": 6, "too_close_to_tell": 2}, "mean_difference": 0.094, "mean_absolute_difference_as_percent_of_the_mean_size": 13.2, "mean_absolute_difference_in_changes_between_members_as_percent_of_their_mean_size": 57.9}}}, {"quantity": "formation energy from the elements at 0 K, with the Fermi level in mid-gap, in eV", "methods_and_checks": ["The guest comes from its element at 0 K, and any atom that it replaces returns to its own, so no compound limits their chemical potentials. The Fermi level is in the middle of HSE06's gap, and each method has its own lowest charge there. The elements have r²SCAN's structures and magnetic orders in each method, but for weak moments and moves worth under 0.05 eV, and any change that r²SCAN found in a larger supercell is added in each. Unless it's noted otherwise, the r²SCAN and rev-vdW-DF2 values are VASP's, shifted by our DFT code's difference from it on single points in r²SCAN. The HSE06 value comes from the same code and supercells as its levels, with no dispersion forces. The rev-vdW-DF2 value comes from single points in VASP on r²SCAN's structures and spins, at each charge within 0.5 eV of the lowest in r²SCAN. HSE06's and rev-vdW-DF2's formation energies haven't been checked against measurements."], "members": [{"member": "Li", "r²SCAN": 3.65, "rev-vdW-DF2": 2.95}, {"member": "Be", "r²SCAN": 1.56, "HSE06": 1.12, "rev-vdW-DF2": 0.88}, {"member": "B", "r²SCAN": 0.55, "HSE06": 0.12, "rev-vdW-DF2": 0.14}, {"member": "C", "r²SCAN": 2.68, "HSE06": 1.99, "rev-vdW-DF2": 2.12}, {"member": "Na", "r²SCAN": 4.25, "HSE06": 3.95, "rev-vdW-DF2": 3.78}, {"member": "Mg", "note": "It was also given starting structures that our other runs suggested, which other members may have lacked.", "r²SCAN": -0.1, "HSE06": -0.21, "rev-vdW-DF2": -0.49}, {"member": "Al", "r²SCAN": -2.82, "HSE06": -2.9, "rev-vdW-DF2": -3.22}, {"member": "Si", "r²SCAN": -2.95, "HSE06": -3.11, "rev-vdW-DF2": -3.43}, {"member": "P", "r²SCAN": -2.29, "HSE06": -2.82, "rev-vdW-DF2": -2.41}, {"member": "K", "r²SCAN": 5.42}, {"member": "Ca", "r²SCAN": -0.85, "HSE06": -0.98, "rev-vdW-DF2": -1.13}, {"member": "Sc", "note": "HSE06's value rests on elemental Sc, and a hybrid is poorly suited to a metal with partly filled d bands.", "r²SCAN": -4.79, "HSE06": -5.08, "rev-vdW-DF2": -4.88}, {"member": "V", "note": "HSE06's value rests on elemental V, and a hybrid is poorly suited to a metal with partly filled d bands.", "r²SCAN": -3.7, "HSE06": -3.8, "rev-vdW-DF2": -3.98}, {"member": "Mn", "note": "HSE06's value rests on elemental Mn, and a hybrid is poorly suited to a magnetic metal.", "r²SCAN": -1.11, "HSE06": -0.92, "rev-vdW-DF2": -1.17}, {"member": "Co", "note": "The charge in mid-gap is +1 in r²SCAN, 0 in HSE06, +1 in rev-vdW-DF2. HSE06's value rests on elemental Co, and a hybrid is poorly suited to a magnetic metal.", "r²SCAN": 1.96, "HSE06": 1.51, "rev-vdW-DF2": 1.57}, {"member": "Ni", "note": "The charge in mid-gap is +1 in r²SCAN, 0 in HSE06, +1 in rev-vdW-DF2. HSE06's value rests on elemental Ni, and a hybrid is poorly suited to a magnetic metal.", "r²SCAN": 2.43, "HSE06": 2.42, "rev-vdW-DF2": 1.98}, {"member": "Zn", "note": "The charge in mid-gap is −1 in r²SCAN, −1 in HSE06, 0 in rev-vdW-DF2. It has no larger supercell.", "r²SCAN": 2.75, "HSE06": 2.49, "rev-vdW-DF2": 2.33}, {"member": "Ga", "r²SCAN": -0.16, "HSE06": -0.32, "rev-vdW-DF2": -0.48}, {"member": "Ge", "r²SCAN": -0.71, "HSE06": -0.91, "rev-vdW-DF2": -1.12}, {"member": "As", "r²SCAN": 0.18, "HSE06": -0.1, "rev-vdW-DF2": -0.3}, {"member": "Sr", "r²SCAN": 0.0, "HSE06": -0.2, "rev-vdW-DF2": -0.22}, {"member": "Y", "note": "HSE06's value rests on elemental Y, and a hybrid is poorly suited to a metal with partly filled d bands.", "r²SCAN": -4.73, "HSE06": -5.0, "rev-vdW-DF2": -4.74}, {"member": "Zr", "note": "HSE06's value rests on elemental Zr, and a hybrid is poorly suited to a metal with partly filled d bands.", "r²SCAN": -6.55, "HSE06": -6.76, "rev-vdW-DF2": -6.46}, {"member": "Nb", "note": "HSE06's value rests on elemental Nb, and a hybrid is poorly suited to a metal with partly filled d bands.", "r²SCAN": -5.64, "HSE06": -5.79, "rev-vdW-DF2": -5.65}, {"member": "Mo", "note": "HSE06's value rests on elemental Mo, and a hybrid is poorly suited to a metal with partly filled d bands.", "r²SCAN": -2.99, "HSE06": -2.88, "rev-vdW-DF2": -3.3}, {"member": "Ru", "note": "HSE06's value rests on elemental Ru, and a hybrid is poorly suited to a metal with partly filled d bands.", "r²SCAN": 0.9, "HSE06": 0.88, "rev-vdW-DF2": 0.82}, {"member": "Rh", "note": "HSE06's value rests on elemental Rh, and a hybrid is poorly suited to a metal with partly filled d bands.", "r²SCAN": 2.08, "HSE06": 1.78, "rev-vdW-DF2": 1.76}, {"member": "Pd", "note": "HSE06's value rests on elemental Pd, and a hybrid is poorly suited to a metal with partly filled d bands.", "r²SCAN": 2.73, "HSE06": 2.73, "rev-vdW-DF2": 2.24}, {"member": "Ag", "note": "The charge in mid-gap is 0 in r²SCAN, 0 in HSE06, +1 in rev-vdW-DF2.", "r²SCAN": 5.06, "HSE06": 5.29, "rev-vdW-DF2": 4.58}, {"member": "Cd", "r²SCAN": 3.15, "HSE06": 3.04, "rev-vdW-DF2": 2.98}, {"member": "Sn", "r²SCAN": -1.37, "HSE06": -1.42, "rev-vdW-DF2": -1.52}, {"member": "Sb", "r²SCAN": -1.33, "HSE06": -1.45, "rev-vdW-DF2": -1.38}, {"member": "Ba", "r²SCAN": 1.24, "HSE06": 1.04, "rev-vdW-DF2": 0.96}, {"member": "La", "note": "HSE06's value rests on elemental La, and a hybrid is poorly suited to a metal with partly filled d bands.", "r²SCAN": -3.56, "HSE06": -3.86, "rev-vdW-DF2": -3.54}, {"member": "Ce", "note": "HSE06's value rests on elemental Ce, and a hybrid is poorly suited to a metal with partly filled d bands.", "r²SCAN": -5.66, "HSE06": -6.35, "rev-vdW-DF2": -5.5}, {"member": "Gd", "note": "The shift of VASP's values is 0.31 eV upwards. The 4f electrons of Gd are held in the core, in the metal too, which may move all these values alike by some tenths of an eV. Its 4f electrons are held in the core.", "r²SCAN": -4.29, "HSE06": -4.5, "rev-vdW-DF2": -4.2}, {"member": "Er", "note": "The shift of VASP's values is 0.38 eV upwards. The 4f electrons of Er are held in the core, in the metal too, which may move all these values alike by some tenths of an eV. Its 4f electrons are held in the core.", "r²SCAN": -4.66, "HSE06": -4.82, "rev-vdW-DF2": -4.58}, {"member": "Hf", "note": "HSE06's value rests on elemental Hf, and a hybrid is poorly suited to a metal with partly filled d bands. The shift of VASP's values is 0.28 eV upwards.", "r²SCAN": -6.78, "HSE06": -6.93, "rev-vdW-DF2": -6.64}, {"member": "Ta", "note": "HSE06's value rests on elemental Ta, and a hybrid is poorly suited to a metal with partly filled d bands.", "r²SCAN": -6.34, "HSE06": -6.5, "rev-vdW-DF2": -6.29}, {"member": "W", "note": "HSE06's value rests on elemental W, and a hybrid is poorly suited to a metal with partly filled d bands. The shift of VASP's values is 0.35 eV downwards.", "r²SCAN": -3.98, "HSE06": -3.91, "rev-vdW-DF2": -4.19}, {"member": "Re", "note": "The shift of VASP's values is 0.49 eV downwards.", "r²SCAN": -1.26, "rev-vdW-DF2": -1.52}, {"member": "Ir", "note": "The charge in mid-gap is +2 in r²SCAN, +1 in HSE06, +2 in rev-vdW-DF2. HSE06's value rests on elemental Ir, and a hybrid is poorly suited to a metal with partly filled d bands.", "r²SCAN": 2.01, "HSE06": 1.78, "rev-vdW-DF2": 1.64}, {"member": "Pb", "r²SCAN": 1.21, "HSE06": 1.24, "rev-vdW-DF2": 1.0}, {"member": "Bi", "r²SCAN": 1.12, "HSE06": 1.16, "rev-vdW-DF2": 0.79}], "agreement": {"margin": 0.1, "all methods": {"on_each_member's_sign": {"agree": 40, "disagree": 1, "too_close_to_tell": 2}, "on_each_pair's_order": {"agree": 868, "disagree": 4, "too_close_to_tell": 31}}, "rev-vdW-DF2 against r²SCAN": {"on_each_member's_sign": {"agree": 40, "disagree": 1, "too_close_to_tell": 2}, "on_each_pair's_order": {"agree": 875, "disagree": 1, "too_close_to_tell": 27}, "mean_difference": -0.249, "mean_absolute_difference_as_percent_of_the_mean_size": 10.1, "mean_absolute_difference_in_changes_between_members_as_percent_of_their_mean_size": 6.8}, "HSE06 against r²SCAN": {"on_each_member's_sign": {"agree": 38, "disagree": 0, "too_close_to_tell": 3}, "on_each_pair's_order": {"agree": 791, "disagree": 3, "too_close_to_tell": 26}, "mean_difference": -0.182, "mean_absolute_difference_as_percent_of_the_mean_size": 7.8, "mean_absolute_difference_in_changes_between_members_as_percent_of_their_mean_size": 5.9}}}, {"quantity": "its charge with the Fermi level in mid-gap", "methods_and_checks": ["Each member is one guest atom in a supercell at one k-point, corrected for the cell's size, and usually by a larger cell in r²SCAN, which in narrow gaps has four. With VASP its structures were searched for in PBEsol and relaxed in r²SCAN, with rVV10 where that is named. The hybrids HSE06 and DD-RSH-CAM, in our DFT code, start mainly from those and from each other's, and r²SCAN's levels are set against HSE06's band edges, so the three aren't independent. Spin–orbit coupling is left out. Where an element has several sites, members may be on different ones. A value that isn't settled is left out, and the members' own records have further doubts. On 104 measured levels r²SCAN was 14% of the gap off on average, which passed our mark. It missed on 3d metals on a site and in Ge. On 105 measured levels HSE06 was 13% of the gap off on average, which passed our mark. It missed on 3d metals on a site, on interstitials and in Ge. On 98 measured levels DD-RSH-CAM was 16% of the gap off on average, which passed our mark. It missed on 3d metals on a site, on interstitials, in Ge, on single acceptors, on interstitial hydrogen and on 3d metals. The tests of the method as it's run here weren't blind: the calculation, and our rules for which values count, were refined after results on those cases had been seen, though nothing was fitted to them. In earlier blind tests against measurement, all three passed our mark on hydrogen and missed it on single donors, and r²SCAN passed it on 3d metals and missed it on single acceptors. In the tallies, a charge of 0 or two equal charges count as too close to tell."], "members": [{"member": "Li", "r²SCAN": 0.0}, {"member": "Be", "r²SCAN": 1.0, "HSE06": 1.0, "DD-RSH-CAM": 2.0}, {"member": "B", "r²SCAN": 0.0, "HSE06": 0.0, "DD-RSH-CAM": 2.0}, {"member": "C", "r²SCAN": 1.0, "HSE06": 1.0, "DD-RSH-CAM": 1.0}, {"member": "Na", "r²SCAN": 0.0, "HSE06": 0.0}, {"member": "Mg", "note": "It was also given starting structures that our other runs suggested, which other members may have lacked.", "r²SCAN": -1.0, "HSE06": -1.0, "DD-RSH-CAM": 1.0}, {"member": "Al", "r²SCAN": 0.0, "HSE06": 0.0, "DD-RSH-CAM": 0.0}, {"member": "Si", "r²SCAN": 1.0, "HSE06": 1.0, "DD-RSH-CAM": 1.0}, {"member": "P", "r²SCAN": 2.0, "HSE06": 2.0, "DD-RSH-CAM": 2.0}, {"member": "K", "r²SCAN": -1.0}, {"member": "Ca", "r²SCAN": -1.0, "HSE06": -1.0, "DD-RSH-CAM": -1.0}, {"member": "Sc", "r²SCAN": 0.0, "HSE06": 0.0, "DD-RSH-CAM": 0.0}, {"member": "V", "r²SCAN": 2.0, "HSE06": 2.0, "DD-RSH-CAM": 1.0}, {"member": "Mn", "r²SCAN": 1.0, "HSE06": 1.0, "DD-RSH-CAM": 0.0}, {"member": "Co", "r²SCAN": 1.0, "HSE06": 0.0}, {"member": "Ni", "r²SCAN": 1.0, "HSE06": 0.0, "DD-RSH-CAM": 0.0}, {"member": "Zn", "note": "It has no larger supercell.", "r²SCAN": -1.0, "HSE06": -1.0, "DD-RSH-CAM": 1.0}, {"member": "Ga", "r²SCAN": 0.0, "HSE06": 0.0}, {"member": "Ge", "r²SCAN": 1.0, "HSE06": 1.0, "DD-RSH-CAM": 1.0}, {"member": "As", "r²SCAN": 2.0, "HSE06": 2.0, "DD-RSH-CAM": 2.0}, {"member": "Sr", "r²SCAN": -1.0, "HSE06": -1.0, "DD-RSH-CAM": -1.0}, {"member": "Y", "r²SCAN": 0.0, "HSE06": 0.0, "DD-RSH-CAM": 0.0}, {"member": "Zr", "r²SCAN": 1.0, "HSE06": 1.0, "DD-RSH-CAM": 1.0}, {"member": "Nb", "r²SCAN": 2.0, "HSE06": 2.0, "DD-RSH-CAM": 2.0}, {"member": "Mo", "r²SCAN": 3.0, "HSE06": 3.0, "DD-RSH-CAM": 3.0}, {"member": "Ru", "r²SCAN": 2.0, "HSE06": 2.0, "DD-RSH-CAM": 2.0}, {"member": "Rh", "r²SCAN": 1.0, "HSE06": 1.0, "DD-RSH-CAM": 1.0}, {"member": "Pd", "r²SCAN": 1.0, "HSE06": 1.0, "DD-RSH-CAM": 1.0}, {"member": "Ag", "r²SCAN": 0.0, "HSE06": 0.0, "DD-RSH-CAM": 0.0}, {"member": "Cd", "r²SCAN": -1.0, "HSE06": -1.0}, {"member": "Sn", "r²SCAN": 1.0, "HSE06": 1.0, "DD-RSH-CAM": 1.0}, {"member": "Sb", "r²SCAN": 2.0, "HSE06": 2.0, "DD-RSH-CAM": 2.0}, {"member": "Ba", "r²SCAN": -1.0, "HSE06": -1.0, "DD-RSH-CAM": -1.0}, {"member": "La", "r²SCAN": 0.0, "HSE06": 0.0, "DD-RSH-CAM": 0.0}, {"member": "Ce", "r²SCAN": 1.0, "HSE06": 1.0, "DD-RSH-CAM": 1.0}, {"member": "Gd", "note": "Its 4f electrons are held in the core.", "r²SCAN": 0.0, "HSE06": 0.0, "DD-RSH-CAM": 0.0}, {"member": "Er", "note": "Its 4f electrons are held in the core.", "r²SCAN": 0.0, "HSE06": 0.0, "DD-RSH-CAM": 0.0}, {"member": "Hf", "r²SCAN": 1.0, "HSE06": 1.0, "DD-RSH-CAM": 1.0}, {"member": "Ta", "r²SCAN": 2.0, "HSE06": 2.0, "DD-RSH-CAM": 2.0}, {"member": "W", "r²SCAN": 3.0, "HSE06": 3.0, "DD-RSH-CAM": 3.0}, {"member": "Re", "r²SCAN": 3.0}, {"member": "Ir", "r²SCAN": 2.0, "HSE06": 1.0, "DD-RSH-CAM": 1.0}, {"member": "Pb", "r²SCAN": 1.0, "HSE06": 1.0, "DD-RSH-CAM": 1.0}, {"member": "Bi", "r²SCAN": 2.0, "HSE06": 2.0, "DD-RSH-CAM": 2.0}], "agreement": {"all methods": {"on_each_member's_sign": {"agree": 26, "disagree": 2, "too_close_to_tell": 13}, "on_each_pair's_order": {"agree": 512, "disagree": 34, "too_close_to_tell": 274}}, "HSE06 against r²SCAN": {"on_each_member's_sign": {"agree": 29, "disagree": 0, "too_close_to_tell": 12}, "on_each_pair's_order": {"agree": 600, "disagree": 0, "too_close_to_tell": 220}, "mean_difference": -0.0732, "mean_absolute_difference_as_percent_of_the_mean_size": 6.8, "mean_absolute_difference_in_changes_between_members_as_percent_of_their_mean_size": 11.2}, "DD-RSH-CAM against r²SCAN": {"on_each_member's_sign": {"agree": 25, "disagree": 2, "too_close_to_tell": 10}, "on_each_pair's_order": {"agree": 406, "disagree": 34, "too_close_to_tell": 226}, "mean_difference": 0.0811, "mean_absolute_difference_as_percent_of_the_mean_size": 26.2, "mean_absolute_difference_in_changes_between_members_as_percent_of_their_mean_size": 44.2}}}, {"quantity": "the distance from the guest to its nearest atom at that charge, in Å", "methods_and_checks": ["It is VASP's, in the first supercell, after a search in PBEsol, and wasn't checked against measurement. Each functional relaxes from the last one's structure, and stops once it's predicted to gain under 8 meV more (16 in r²SCAN, after its first step), so distances may be a few hundredths of an Å off its own minimum, or still the last one's."], "members": [{"member": "Li", "r²SCAN": 2.06}, {"member": "Be", "r²SCAN": 1.65}, {"member": "B", "r²SCAN": 1.41}, {"member": "C", "r²SCAN": 1.29}, {"member": "Na", "r²SCAN": 2.21}, {"member": "Mg", "note": "It was also given starting structures that our other runs suggested, which other members may have lacked.", "r²SCAN": 2.08}, {"member": "Al", "r²SCAN": 1.98}, {"member": "Si", "r²SCAN": 1.86}, {"member": "P", "r²SCAN": 1.56}, {"member": "K", "r²SCAN": 2.48}, {"member": "Ca", "r²SCAN": 2.24}, {"member": "Sc", "r²SCAN": 2.09}, {"member": "V", "r²SCAN": 1.82}, {"member": "Mn", "r²SCAN": 1.93}, {"member": "Co", "r²SCAN": 1.93}, {"member": "Ni", "r²SCAN": 1.94}, {"member": "Zn", "note": "It has no larger supercell.", "r²SCAN": 2.08}, {"member": "Ga", "r²SCAN": 2.03}, {"member": "Ge", "r²SCAN": 1.96}, {"member": "As", "r²SCAN": 1.89}, {"member": "Sr", "r²SCAN": 2.42}, {"member": "Y", "r²SCAN": 2.2}, {"member": "Zr", "r²SCAN": 2.08}, {"member": "Nb", "r²SCAN": 1.96}, {"member": "Mo", "r²SCAN": 1.86}, {"member": "Ru", "r²SCAN": 1.98}, {"member": "Rh", "r²SCAN": 2.0}, {"member": "Pd", "r²SCAN": 2.03}, {"member": "Ag", "r²SCAN": 2.0}, {"member": "Cd", "r²SCAN": 2.22}, {"member": "Sn", "r²SCAN": 2.09}, {"member": "Sb", "r²SCAN": 2.01}, {"member": "Ba", "r²SCAN": 2.51}, {"member": "La", "r²SCAN": 2.3}, {"member": "Ce", "r²SCAN": 2.18}, {"member": "Gd", "note": "Its 4f electrons are held in the core.", "r²SCAN": 2.23}, {"member": "Er", "note": "Its 4f electrons are held in the core.", "r²SCAN": 2.18}, {"member": "Hf", "r²SCAN": 2.06}, {"member": "Ta", "r²SCAN": 1.97}, {"member": "W", "r²SCAN": 1.88}, {"member": "Re", "r²SCAN": 1.84}, {"member": "Ir", "r²SCAN": 1.95}, {"member": "Pb", "r²SCAN": 2.13}, {"member": "Bi", "r²SCAN": 2.1}]}]}